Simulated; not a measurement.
{"conductor": "Al3Sc (L12)", "boundary": "Σ3 (112)[1-10] symmetric tilt boundary", "disorientation_deg": 60.0, "guest": "Ni in place of Al", "series": ["The resistance that guests add to the Σ3 (112)[1-10] symmetric tilt boundary of Al3Sc (L12)", "The resistance that Ni adds to conductors' grain boundaries"], "method": "Landauer transmission at zero bias between two semi-infinite perfect crystals, from plane-wave PAW DFT in our DFT code, in r²SCAN, PBEsol and LAK (the meta-GGA of Lebeda, Aschebrock and Kümmel), all on one structure. The junction's potential comes from a slab of 236 atoms, with about 15 Å or more of each crystal, k-points that span 38 Å or more, a Gaussian smearing of 0.1 eV and no search for lower electronic states. Each crystal's potential comes from a bulk run of its own. The plane waves fade out smoothly around 480 eV in r²SCAN, 360 eV in PBEsol and 570 eV in LAK. The conductance per area, G, is averaged over the electrons' energies at 300 K, with the atoms at rest, and is summed over 253 inequivalent k-points in r²SCAN, which the program refined. With G₁ and G₂ the perfect crystals' ballistic conductances, the specific resistance is 1/G − (1/G₁ + 1/G₂)/2, a formula that takes the arriving electrons' directions to be randomised. 1 fΩ m² is 10⁻¹⁵ Ω m². Those sizes and methods are of the cell with 1.22 guests per nm². The clean boundary has the same cutoffs, in its own repeat.", "structure_found_by": "The clean boundary is flat, ordered and at 0 K. 9,263 trials on interatomic potentials, ranked by the learned potential PET-MAD, proposed its forms, at the crystal's own composition. r²SCAN relaxed the best in a periodic bicrystal, whose boundaries are about 13 Å apart, and this is the lowest that ended soundly, or the simplest that ties with it. It was then set between two perfect crystals at r²SCAN's lattice, which were held at the offset of that bicrystal's grains, and r²SCAN relaxed the 19 Å between them again, in a slab with about 7 Å or more of each. At 0.61 guests per nm², a learned potential proposed the guest's sites, r²SCAN relaxed 7 of them, and the lowest sound one was taken. Each denser cell starts from that site in a smaller repeat, with no new search, so it needn't be the lowest form at its coverage, and whether it would form wasn't calculated. Every cell was relaxed as a bicrystal with guests at one of its two boundaries, whose grains could part and slide, and then between perfect crystals as the clean one was. The guests are an ordered array, and not a random one. The dilute guest had no moment over 0.1 μB, so no cell has spin.", "tests": "On 15 ordered grain boundaries in 11 conductors, 25 Å of each crystal in the slab changed the resistance by at most 0.5%. Relaxing a region about 10 Å thicker around each of those boundaries changed its resistance by at most 2%. As a second code, SIESTA with TBtrans repeated 200 of our smaller ordered boundaries in PBEsol, on the same structures and by the same formula. Of those, 95 had a guest, and 183 were drawn at random. It gave no result on 2 more. Our DFT code's whole resistance differed from SIESTA's by a median 1.3%, and by at most 20%. In seven null tests, in which the guest was the host's own atom in a shaken supercell, the resistance came within 1.5% of the clean boundary's, and our margin for a real change is twice that. Without the refined run, what the guests add in the main method moved by a median 0.2% of the clean boundary's resistance, and by at most 3%, in 51 cells of 19 cases. A null test at copper's coherent twin was then 3.6% off, so without that run the margin is 7% at a boundary that reflects under a tenth.", "lab_check": "We found no usable measurement of what a known amount of an impurity adds to a boundary's resistance. On elemental metals' clean boundaries this method missed its lab check, as in earlier studies, since real polycrystals resisted up to several times as much.", "the_dilute_site": {"about": "In r²SCAN, PBEsol and RPBE, on r²SCAN's structures, scaled to each method's lattice, at a fixed length and at 0 K. A negative energy favours the boundary over the guest's lowest such site in the bulk. In 20 tests, twice the area moved such an energy by about 0.04 eV on average (3 to 6% of the mean size), and by 0.2 eV at most. The lab check above isn't of these energies.", "sort": "in place of Al", "distance_from_the_boundary's_plane_A": 1.88, "segregation_energy_eV": {"r²SCAN": -0.21, "PBEsol": -0.21, "RPBE": -0.12}}, "by_coverage": [{"guests_per_nm2": 0.61, "guests'_spacing_along_their_rows_and_between_those_A": [13.6, 12.1], "doubts": ["Some of these results are doubtful; see the notes after them."], "results": {"r²SCAN": {"specific_resistance_fOhm_m2": 1.92, "conductance_per_fOhm_m2": 0.2703, "perfect_crystal's_ballistic_conductance_per_fOhm_m2": 0.563, "percent_of_channels_reflected": 52.0, "program's_estimate_of_the_k_sum's_error_in_the_conductance_percent": 0.7}, "PBEsol": {"specific_resistance_fOhm_m2": 1.88, "conductance_per_fOhm_m2": 0.2735, "perfect_crystal's_ballistic_conductance_per_fOhm_m2": 0.565, "percent_of_channels_reflected": 51.5, "program's_estimate_of_the_k_sum's_error_in_the_conductance_percent": 0.7}, "LAK": {"specific_resistance_fOhm_m2": 1.93, "conductance_per_fOhm_m2": 0.2697, "perfect_crystal's_ballistic_conductance_per_fOhm_m2": 0.561, "percent_of_channels_reflected": 52.0, "program's_estimate_of_the_k_sum's_error_in_the_conductance_percent": 0.6}}, "clean_boundary's_specific_resistance_fOhm_m2": {"r²SCAN": 1.78, "PBEsol": 1.74, "LAK": 1.77}, "added_resistance_fOhm_m2": {"r²SCAN": 0.14, "PBEsol": 0.15, "LAK": 0.15}, "added_as_percent_of_the_clean": {"r²SCAN": 8, "PBEsol": 9, "LAK": 9}, "agreement": "All 3 methods with a value have it raise the resistance, by 8% to 9%.", "in_r²SCAN": {"guest's_neighbours_within_1.25_times_its_shortest_bonds_A": {"Al": [2.51, 2.51, 2.67, 2.67, 2.7, 2.7, 2.78, 2.78], "Sc": [2.74, 2.98, 2.98]}, "widening_over_the_clean_boundary_A": -0.04, "grains'_slide_from_the_start_A": 0.04, "largest_change_in_a_distance_under_3.5_A_from_the_start_A": 0.03, "guest's_Bader_charge_e": -1.62}, "notes_on_the_results": {"doubts": ["In r²SCAN and PBEsol and LAK this cell or the clean one lacks the second, refined self-consistent run, so their difference is less sure.", "In the transmission's longer slab r²SCAN leaves a force of 0.10 eV/Å on a relaxed atom."]}}, {"guests_per_nm2": 1.22, "guests'_spacing_along_their_rows_and_between_those_A": [7.1, 11.6], "doubts": ["Some of these results are doubtful; see the notes after them."], "results": {"r²SCAN": {"specific_resistance_fOhm_m2": 2.09, "conductance_per_fOhm_m2": 0.2585, "perfect_crystal's_ballistic_conductance_per_fOhm_m2": 0.562, "percent_of_channels_reflected": 54.0, "program's_estimate_of_the_k_sum's_error_in_the_conductance_percent": 0.8}, "PBEsol": {"specific_resistance_fOhm_m2": 2.05, "conductance_per_fOhm_m2": 0.2616, "perfect_crystal's_ballistic_conductance_per_fOhm_m2": 0.564, "percent_of_channels_reflected": 53.6, "program's_estimate_of_the_k_sum's_error_in_the_conductance_percent": 0.7}, "LAK": {"specific_resistance_fOhm_m2": 2.1, "conductance_per_fOhm_m2": 0.2577, "perfect_crystal's_ballistic_conductance_per_fOhm_m2": 0.561, "percent_of_channels_reflected": 54.0, "program's_estimate_of_the_k_sum's_error_in_the_conductance_percent": 0.8}}, "clean_boundary's_specific_resistance_fOhm_m2": {"r²SCAN": 1.78, "PBEsol": 1.74, "LAK": 1.77}, "added_resistance_fOhm_m2": {"r²SCAN": 0.31, "PBEsol": 0.32, "LAK": 0.32}, "added_as_percent_of_the_clean": {"r²SCAN": 17, "PBEsol": 18, "LAK": 18}, "agreement": "All 3 methods with a value have it raise the resistance, by 17% to 18%.", "in_r²SCAN": {"guest's_neighbours_within_1.25_times_its_shortest_bonds_A": {"Al": [2.5, 2.5, 2.67, 2.67, 2.71, 2.71, 2.84, 2.84], "Sc": [2.75, 2.96, 2.96]}, "widening_over_the_clean_boundary_A": -0.07, "grains'_slide_from_the_start_A": 0.14, "largest_change_in_a_distance_under_3.5_A_from_the_start_A": 0.13, "guest's_Bader_charge_e": -1.62}, "notes_on_the_results": {"doubts": ["In r²SCAN and PBEsol and LAK this cell or the clean one lacks the second, refined self-consistent run, so their difference is less sure.", "In the transmission's longer slab r²SCAN leaves a force of 0.10 eV/Å on a relaxed atom."]}}], "the_boundary": {"about": "In r²SCAN, for the clean boundary in the periodic bicrystal. A bond joins unlike atoms within 3.61 Å. An atom is disturbed if its neighbours lie, as a root mean square, over a tenth of the shortest bond from their places in either grain.", "lattice_constants_A": [4.087, 4.087, 4.087], "energy_J_m2": 0.94, "excess_volume_A3_per_A2": 0.29, "repeat's_area_A2": 81.8, "the_boundary's_plane_is": "no mirror or glide plane", "disturbed_atoms_per_nm2": 31.8, "net_bonds_missing_per_nm2": 4.9, "shortest_distances_A": {"bicrystal": {"Al–Al": 2.67, "Al–Sc": 2.76, "Sc–Sc": 3.05}, "bulk": {"Al–Al": 2.89, "Al–Sc": 2.89, "Sc–Sc": 4.09}}}, "structure_at_1.22_guests_per_nm2": {"guest's_place_among_the_atoms_between_counted_from_0": 39, "repeat_in_the_plane_A": [[11.5587, 0.0, 0.0], [0.0, 7.0782, 0.0]], "lower_crystal": {"fills_the_heights_below_A": 3.117, "vectors_A": [[5.7793, 0.0, 0.0], [0.0, 7.0782, 0.0], [-2.8897, 2.3594, 1.6684]], "atoms_A": [["Sc", 5.78, 2.249, 6.037], ["Al", 4.335, 2.249, 8.539], ["Al", 7.224, 2.249, 8.539], ["Al", 5.78, 4.608, 7.705]]}, "atoms_between_A": [["Al", 1.452, 2.254, 3.532], ["Al", 4.33, 2.253, 3.535], ["Al", 7.229, 2.253, 3.535], ["Al", 10.107, 2.254, 3.532], ["Al", 0.0, 6.955, 4.377], ["Al", 5.78, 6.954, 4.376], ["Sc", 8.668, 6.963, 4.365], ["Sc", 2.891, 6.963, 4.365], ["Al", 10.116, 4.611, 5.218], ["Al", 1.443, 4.611, 5.218], ["Al", 4.336, 4.603, 5.22], ["Al", 7.223, 4.603, 5.22], ["Al", 8.661, 2.249, 6.032], ["Al", 2.898, 2.249, 6.032], ["Sc", 5.78, 2.232, 6.035], ["Sc", 0.0, 2.247, 6.014], ["Al", 10.119, 6.943, 6.867], ["Al", 1.44, 6.943, 6.867], ["Al", 4.326, 6.948, 6.882], ["Al", 7.233, 6.948, 6.882], ["Al", 5.78, 4.582, 7.728], ["Al", 0.0, 4.608, 7.741], ["Sc", 2.904, 4.593, 7.784], ["Sc", 8.655, 4.593, 7.784], ["Al", 10.119, 2.23, 8.458], ["Al", 1.44, 2.23, 8.458], ["Al", 7.15, 2.243, 8.583], ["Al", 4.41, 2.243, 8.583], ["Sc", 5.78, 6.906, 9.336], ["Al", 8.652, 6.944, 9.368], ["Al", 2.907, 6.944, 9.368], ["Sc", 0.0, 6.982, 9.387], ["Al", 1.512, 4.717, 10.387], ["Al", 10.048, 4.717, 10.387], ["Al", 7.137, 4.55, 10.547], ["Al", 4.422, 4.55, 10.547], ["Sc", 8.727, 2.272, 10.807], ["Sc", 2.832, 2.272, 10.807], ["Al", 0.0, 2.372, 10.906], ["Ni", 5.78, 2.078, 10.91], ["Al", 4.363, 0.017, 11.839], ["Al", 7.196, 0.017, 11.839], ["Al", 1.555, -0.007, 11.886], ["Al", 10.004, -0.007, 11.886], ["Sc", 0.0, 4.903, 12.919], ["Al", 7.103, 2.619, 12.963], ["Al", 4.456, 2.619, 12.963], ["Al", 10.069, 2.45, 13.164], ["Al", 1.49, 2.45, 13.164], ["Al", 5.78, 5.121, 13.602], ["Sc", 8.6, 4.964, 13.606], ["Sc", 2.959, 4.964, 13.606], ["Al", 10.172, 0.153, 14.586], ["Al", 1.388, 0.153, 14.586], ["Al", 4.369, 0.28, 14.593], ["Al", 7.19, 0.28, 14.593], ["Al", 2.917, 2.62, 15.455], ["Al", 8.642, 2.62, 15.455], ["Sc", 5.78, 2.662, 15.477], ["Sc", 0.0, 2.575, 15.513], ["Al", 10.134, 4.968, 16.154], ["Al", 1.426, 4.968, 16.154], ["Al", 4.339, 5.009, 16.205], ["Al", 7.22, 5.009, 16.205], ["Al", 5.78, 0.239, 17.08], ["Sc", 8.669, 0.236, 17.097], ["Sc", 2.89, 0.236, 17.097], ["Al", 0.0, 0.207, 17.087], ["Al", 10.105, 2.593, 17.935], ["Al", 1.454, 2.593, 17.935], ["Al", 4.337, 2.6, 17.936], ["Al", 7.222, 2.6, 17.936], ["Sc", 0.0, 4.951, 18.725], ["Al", 2.888, 4.957, 18.74], ["Al", 8.671, 4.957, 18.74], ["Sc", 5.78, 4.964, 18.739], ["Al", 4.337, 0.235, 19.596], ["Al", 1.445, 0.227, 19.596], ["Al", 10.114, 0.227, 19.596], ["Al", 7.222, 0.235, 19.596], ["Al", 5.78, 2.603, 20.436], ["Al", 0.0, 2.6, 20.432], ["Sc", 8.669, 2.598, 20.424], ["Sc", 2.89, 2.598, 20.424], ["Al", 7.23, 4.965, 21.259], ["Al", 4.329, 4.965, 21.259], ["Al", 1.448, 4.962, 21.258], ["Al", 10.111, 4.962, 21.258], ["Al", 8.669, 0.243, 22.098], ["Al", 2.89, 0.243, 22.098], ["Sc", 0.0, 0.242, 22.095], ["Sc", 5.78, 0.244, 22.096]], "upper_crystal": {"fills_the_heights_above_A": 22.52, "vectors_A": [[-5.7793, 0.0, 0.0], [0.0, -7.0782, 0.0], [2.8897, -2.3594, 1.6684]], "atoms_A": [["Sc", 5.78, 4.97, 18.767], ["Al", 7.224, 4.97, 21.269], ["Al", 4.335, 4.97, 21.269], ["Al", 5.78, 2.611, 20.435]]}}, "run_times": ["r²SCAN relaxation between two leads, in our DFT code (156 atoms): 12 s on one H200.", "r²SCAN relaxation of a bicrystal and its third vector, in our DFT code, 2 runs (120 to 240 atoms): 44 to 137 s each on 32 vCPUs (AMD EPYC).", "r²SCAN relaxation of a bicrystal and its third vector, in our DFT code, 2 runs (120 to 240 atoms): 13 to 16 s each on one H100.", "r²SCAN relaxation between two leads, in our DFT code, 2 runs (156 to 312 atoms): 14 to 20 s each on one H100.", "r²SCAN transmission in our DFT code, 3 runs (236 to 472 atoms): 154 to 2,211 s each on one H100.", "PBEsol transmission in our DFT code, 3 runs (236 to 472 atoms): 117 to 454 s each on one H100.", "LAK transmission in our DFT code, 2 runs (236 to 472 atoms): 191 to 3,648 s each on one H100.", "LAK transmission in our DFT code (236 atoms): 2,764 s on 32 vCPUs (AMD EPYC)."]}